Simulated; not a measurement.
{"formula": "DyCl3", "space_group": "Cmcm", "property": "electronic permittivity and Born charges", "method": {"name": "HSE06 perturbation theory, with the ions held, on the structure from r²SCAN+rVV10", "program": "our DFT code", "known_error": "In our tests of HSE06 on 19 crystals without moments, the electronic permittivity was typically 2% from the measured one, and at worst 35% too low, but no tested crystal had 4f in the core."}, "notes": ["The indices and the reflectance, at normal incidence, hold well below the gap and above the vibrations, and the polarisability is by Clausius and Mossotti's relation. A single permittivity is a mean over directions, and the single index and the reflectance follow from the mean electronic permittivity. The principal indices are listed lowest first, and the birefringence is their spread.", "Tensors have x along a and y in the plane of a and b, and a Born tensor is that of the atom at its site's listed position, with a row for each direction of the field. An element's sites are numbered in the structure's order.", "The structure's stability wasn't tested in HSE06.", "The remaining notes are on the crystal's structure and ground state.", "Dy is calculated as trivalent, with its 4f electrons held in the core, so their moment and levels are left out. Its PAW file is pslibrary's, regenerated with an added f projector that was set by agreement with VASP.", "The gap in r²SCAN+rVV10 is usually too narrow, but the 4f levels that are left out, above all Pr's and Tb's, can really lie inside a wide gap, and make the real one narrower still."], "values": {"electronic_permittivity": 3.49, "refractive_index": 1.87, "principal_refractive_indices": [1.76, 1.908, 1.932], "birefringence": 0.172, "reflectance_below_the_gap": 0.092, "electronic_polarisability_Å3_per_formula_unit": 10.2, "electronic_permittivity_tensor": [[3.73, 0, 0], [0, 3.1, 0], [0, 0, 3.64]], "born_charges_e": [{"site": "Dy", "mean": 3.59, "tensor": [[4.4, 0, 0], [0, 2.59, 0], [0, 0, 3.8]]}, {"site": "Cl1", "mean": -1.18, "tensor": [[-1.71, 0, 0], [0, -1.22, 0], [0, 0, -0.62]]}, {"site": "Cl2", "mean": -1.21, "tensor": [[-1.34, 0, 0], [0, -0.68, -0.12], [0, -0.09, -1.59]]}]}, "structure": {"cell": {"a": 3.781, "b": 11.759, "c": 8.444}, "sites": [["Dy", "4c", 0, 0.2427, 0.25], ["Cl", "4c", 0, 0.5848, 0.25], ["Cl", "8f", 0, 0.1477, 0.5664]], "relaxed_in": "r²SCAN+rVV10", "starting_structure": "a measured one from the Crystallography Open Database"}, "ground_state": {"method": "r²SCAN+rVV10", "program": "our DFT code", "energy_above_hull_meV_per_atom": 0, "magnetic_order_without_4f_moments": "none"}, "notes_on_the_results": {"notes": ["The field's first k-mesh was too coarse, so HSE06's response is from a finer one.", "Light that passes straight through the layers has indices of 1.908 and 1.932, which differ by 0.023."]}, "run_times": {"this_property": ["Our DFT code, HSE06 single point (8 atoms, 12 k-points): 13 s on 16 vCPUs (AMD EPYC).", "Our DFT code, HSE06 DFPT permittivity and Born charges with their ground state (8 atoms, 12 k-points): 2.5 min on 16 vCPUs (AMD EPYC).", "Our DFT code, HSE06 DFPT permittivity and Born charges with their ground state (8 atoms, 48 k-points, 48-point k-mesh for the field's response in a reduced basis, 240-point k-mesh for the sum of the electric susceptibility, 4×4×4 k-mesh for the exact exchange in that response): 28 min on 32 vCPUs (AMD EPYC).", "Together these used 15 vCPU-hours."]}}